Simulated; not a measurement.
{"formula": "Ba3Au4As4", "space_group": "C2/m", "property": "band gap", "method": {"name": "HSE06, without phonons or spin–orbit coupling, but for the values that name the coupling", "program": "dft", "known_error": "In our tests HSE06 closed several narrow gaps, of up to 0.3 eV, and an optical one of 0.75 eV. A zero can also be false where the real crystal has a lower symmetry."}, "values": {"band_gap_eV": 0.0, "band_gap_with_spin_orbit_eV": 0.0}, "structure": {"cell": {"a": 26.536, "b": 4.535, "c": 4.696, "beta": 99.86}, "sites": [["Ba", "2a", 0, 0, 0], ["Ba", "4i", 0.3502, 0, 0.8488], ["Au", "4i", 0.0976, 0, 0.5924], ["Au", "4i", 0.2562, 0, 0.3073], ["As", "4i", 0.1955, 0, 0.7437], ["As", "4i", 0.4507, 0, 0.4448]], "relaxed_in": "r²SCAN+rVV10", "starting_structure": "a calculated one from the Alexandria database"}, "ground_state": {"method": "r²SCAN+rVV10", "program": "dft", "energy_above_hull_meV_per_atom": 57, "band_gap_eV": 0.0, "band_gap_with_spin_orbit_eV": 0.0, "magnetic_order": "none"}, "notes_on_the_results": {"notes": ["The valence and conduction bands overlap, by at least 0.65 eV.", "When HSE06 is made self-consistent with spin–orbit coupling, any gap is still under 0.05 eV."]}, "run_times": {"this_property": ["HSE06 single point with band energies (11 atoms, 49 k-points, bands at 7 k-points): 29 s on 16 vCPUs (AMD EPYC).", "HSE06+SOC single point with band energies (11 atoms, 49 k-points, bands at 4 k-points): 3.1 min on 32 vCPUs (AMD EPYC).", "Together these used 1.8 vCPU-hours."]}}